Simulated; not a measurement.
{"formula": "BiScO3", "space_group": "R3m", "property": "Pockels effect", "method": {"name": "r²SCAN perturbation theory for χ⁽²⁾, the Raman tensors, the Born charges and the vibrations at Γ, in a clamped cell at 0 K and at low optical frequency", "program": "The DFT code, with our own scripts for combining those by Veithen, Gonze and Ghosez's formula", "known_error": "In our tests on ten bulk crystals with gaps over 1.5 eV in r²SCAN, a main entry was typically 16% from the measured one and 0.6 to 1.3 times it, but three or four times off against films of AlN and GaN, and other entries were rougher."}, "notes": ["r is in Voigt's notation, with x along a and z along c. Symmetry gives the entries that aren't listed, and all change sign in the inverted crystal.", "Each largest value is over all polarisations of the light and directions of the field. The field's sense, which isn't given, is the one that makes r positive, and its parts' signs follow that.", "A field E changes the refractive index n by −n³rE/2.", "Where a cation has a lone pair, as Pb, Bi and Sn can, r²SCAN can greatly overstate the polar distortion, as it did in PbTiO₃ and Sn₂P₂S₆.", "The tests that give the known error had no compound of Bi.", "The values leave out spin–orbit coupling.", "The remaining notes are on the crystal's structure and ground state.", "With spin–orbit coupling a gap in r²SCAN is usually too narrow, so it needn't be nearer the real one than the gap without."], "structure": {"cell": {"a": 5.847, "c": 7.436}, "sites": [["Bi", "3a", 0, 0, 0], ["Sc", "3a", 0, 0, 0.4091], ["O", "9b", 0.1545, 0.8455, 0.198]], "relaxed_in": "r²SCAN", "starting_structure": "a calculated one from the Open Quantum Materials Database"}, "values": {"largest_r_pm_per_V": 7.68, "largest_n3r_pm_per_V": 78.0, "largest_n3r_over_the_permittivity_along_the_field_pm_per_V": 6.66, "of_the_largest_r": {"light_polarised": "at θ = 36° from z and φ = −30° from x", "field": "at θ = 38° from z and φ = −30° from x", "electrons_part_pm_per_V": 1.55, "ions_part_pm_per_V": 6.13, "clamped_permittivity_along_the_field": 13.3, "vibrations_that_give_most": [{"frequency_cm-1": 394, "part_pm_per_V": 3.84, "kinetic_energy": "76% on O and 19% on Sc"}, {"frequency_cm-1": 156, "part_pm_per_V": 1.72, "kinetic_energy": "46% on O, 27% on Bi and 27% on Sc"}]}, "of_the_largest_n3r_over_the_permittivity": {"light_polarised": "along c", "field": "along c", "refractive_index": 2.138, "r_pm_per_V": 7.18, "electrons_part_pm_per_V": 1.25, "ions_part_pm_per_V": 5.93, "clamped_permittivity_along_the_field": 10.5, "vibrations_that_give_most": [{"frequency_cm-1": 394, "part_pm_per_V": 5.87, "kinetic_energy": "76% on O and 19% on Sc"}]}, "r_pm_per_V": {"r33": 7.17, "r51": 4.59, "r13": 3.87, "r22": 1.15}, "electrons_parts_pm_per_V": {"r33": 1.25, "r51": 1.1, "r13": 1.03, "r22": -0.08}, "ions_parts_pm_per_V": {"r33": 5.93, "r51": 3.49, "r13": 2.84, "r22": 1.23}, "refractive_indices_for_light_polarised": {"across c": 2.212, "along c": 2.138}}, "ground_state": {"method": "r²SCAN", "program": "dft", "energy_above_hull_meV_per_atom": 47, "magnetic_order": "none"}, "notes_on_the_results": {"notes": ["The electrons' response keeps r²SCAN's own gap, which is about 3.4 eV on its k-mesh, though a mesh can miss the band edges. The cell is clamped, as above its acoustic resonances, so the part that a piezoelectric strain adds is left out.", "The product n³r is largest for about the same light and field as r.", "The remaining notes are on the crystal's structure and ground state.", "Another structure of this formula, one from the Materials Project in space group C2/c, lies 22 meV per atom below the crystal.", "Without spin–orbit coupling, a wide gap in r²SCAN of an oxide of Bi is typically within about 10% of the measured edge of absorption."]}, "run_times": {"this_property": ["r²SCAN DFPT Raman tensors and χ⁽²⁾ with their ground state (5 atoms, 4×4×4 k-mesh, 5×5×5 k-mesh for the density and further k-points of its own for the field's response): 11 s on 16 vCPUs (Intel Xeon).", "r²SCAN DFPT Γ-point phonons, permittivity and Born charges with their ground state (5 atoms, 128 k-points, further k-points of its own for the field's response): 29 s on 4 vCPUs (Intel Xeon).", "Together these used 4.9 vCPU-minutes."]}}